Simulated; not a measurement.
{"subject": "Diffusion of one S adatom on Ti(0001)", "series": ["Adatoms on Ti(0001), in which the adatom changes", "S adatoms on metals' close-packed faces, in which the substrate's metal changes"], "substrate": "The cell has Ti₆₄ and one adatom, in 11.60 × 11.60 Å at 60°, and is 22.2 Å high. It was cut from the hcp crystal (a = 2.901 Å in PBEsol, and r²SCAN+rVV10's c/a of 1.580), with close-packed rows along x, and its lowest 32 atoms are held. In PBEsol the slab's moments of over 0.3 μB are all parallel. The clean slab was relaxed in each semilocal method, also from one random shake, which found nothing lower by over 0.02 eV. No other reconstruction was tried, whatever the real face does.", "method": {"PBEsol": "Plane-wave PAW in the DFT code, with a cutoff of 420 eV (the middle of a smooth one), 3 × 3 k-points centred on Γ, Gaussian smearing of 0.15 eV extrapolated to zero, and a dipole correction. Spin is collinear, with a free moment. Each site and saddle is converged to 0.03 eV/Å on DFT's own forces, and each saddle's DFT curvature along its path is negative or nearly zero, unless a doubt says otherwise. Forces had an SCF tolerance of 1e-6 eV an atom, which is looser than the default. Each energy had the default, and the program's search for lower electronic states. In a magnetic slab that search keeps the order of the slab's moments.", "r²SCAN+rVV10": "Converged in the same way at its own lattice constant (+0.9%), with a cutoff of 450 eV. Its points began at PBEsol's, and it had no search of its own for other sites or paths.", "RPBE": "Converged in the same way at its own lattice constant (+2.3%), with a cutoff of 420 eV. PBEsol's points didn't give its barriers, so it had a search of its own, from those paths.", "search": "The learned potential PET-MAD-S v1.6.0, corrected to this case's 14 PBEsol points, proposed the structures. From 6 unlike places it found 3 sites and traced 4 paths between sites. Exchange with the surface's atoms isn't covered. Every energy here is DFT's, but which sites a saddle joins, and the stability of each point in other directions, rest on that corrected potential.", "left_out": "The energies have no zero-point or thermal part, and no spin–orbit coupling. The cell is neutral, and the surface has no defects but those named."}, "known_errors": ["Against 87 measured barriers on flat faces, mostly of metals, r²SCAN+rVV10's median error is 26% (0.08 eV), more often too high than too low, which misses our mark of 20%. Between cases that share an adatom or a substrate and differ by over 0.1 eV, it has the right order in 169 of 186 pairs, with a mean error of 47% of the mean difference. The measurements have errors too, and those of different laboratories sometimes differ severalfold. On the 67 that all three have, the median errors are 25% in r²SCAN+rVV10, 26% in PBEsol and 19% in RPBE.", "Against 26 measured adsorption energies of metal atoms, nearly all on metals, r²SCAN+rVV10's median error is 26% (0.53 eV; always guessing the measured median gives 15%), and it binds too strongly in 21. That misses our mark of 10%.", "A harder search from other starts, begun on another potential, was made for 24 random cases of this sort. It changed none of 31 barriers by over 0.03 eV, and 2 more had a value in only one of the searches. Rearranged structures are only met by chance, and it met one over 0.1 eV below the usual search's lowest in 1 of those cases. In one its lowest site was 1.6 eV (20%) higher.", "In 15 random cases on flat metals, two more layers with a finer k-mesh and more vacuum changed barriers by a mean of 0.01 eV (2% of their mean size) and at most 0.03 eV, and adsorption energies by a mean of 0.04 eV (1% or less of their mean size) and at most 0.14 eV. In 1 case the larger cell gave no barrier. In one more the two cells' lowest sites were unlike structures, 2.8 eV apart.", "In 11 random cases on flat metals, a wider cell changed barriers by a mean of 0.01 eV (3% of their mean size) and at most 0.07 eV, and adsorption energies by a mean of 0.04 eV (1% of their mean size) and at most 0.11 eV. In one more the two cells' lowest sites were unlike structures, 1.1 eV apart."], "meanings": "An adsorption energy is from the clean slab and the free atom, and is negative where the atom binds. A barrier for hopping is the highest saddle on the lowest route that was found from the adatom's lowest site to a copy of it, less that site's energy. A structure counts as rearranged, and not as a site, if an atom of the slab has left its place, or if the adatom lies over 2 Å below where it would touch the slab from above (by covalent radii).", "doubts": ["Some of these results are doubtful; see the notes after them."], "energies_eV": {"barrier for hopping, in the easiest direction": {"PBEsol": 0.244, "r²SCAN+rVV10": 0.179, "RPBE": 0.165}, "adsorption energy": {"PBEsol": -7.059, "r²SCAN+rVV10": -6.766, "RPBE": -6.167}}, "agreement_between_methods": ["The barrier for hopping spans 0.079 eV among these 3 methods, or 40% of their mean size.", "The adsorption energy spans 0.892 eV among these 3 methods, or 13% of their mean size.", "They agree on the sign of each energy that more than one of them gives."], "rates_per_second": {"about": "At 25, 100, 250 and 400 °C, for crossing one copy of that saddle from the site that its barrier counts from, by transition-state theory with no tunnelling or recrossing. The prefactors haven't been checked against measurements, and an error of 0.1 eV in a barrier changes a rate 49-fold at 25 °C and 5.6-fold at 400 °C.", "hopping, in the easiest direction": {"prefactor": "6.2e12, 7.8e12, 1.1e13, 1.4e13 (assumed to be kT/h, so these rates may be tenfold off or more)", "note": "The barrier is under 3 kT from 400 °C in RPBE. The motion is then no longer by separate hops, and the rate is only a scale.", "PBEsol": "4.7e8, 3.9e9, 4.9e10, 2.1e11", "r²SCAN+rVV10": "5.9e9, 3.0e10, 2.1e11, 6.4e11", "RPBE": "1.0e10, 4.6e10, 2.8e11, 8.2e11", "fastest_over_slowest": "22, 12, 5.8, 3.9"}}, "routes_in_PBEsol": {"barrier for hopping, in the easiest direction": "Routes of this height span the whole plane. On the corrected potential one of them has 4 moves, of 1.0, 0.9, 0.8 and 0.8 Å, and advances by (1.4, 2.5) Å."}, "sites_and_saddles_in_PBEsol": {"lowest site": {"place": "a bridge", "nearest_neighbours_A": "2 Ti at 2.35, 1 Ti at 2.61, 1 Ti at 2.64", "height_over_the_clean_slab's_outermost_atom_A": 1.52, "most_displaced_atom_of_the_slab": "Ti, by 0.37 Å", "adatom's_Hirshfeld_moment_muB_along_the_top_layer's": 0.01, "change_in_the_work_function_eV": -0.02, "atoms_around_the_adatom_A": "S 0.00 0.00 0.00; Ti -1.64 0.11 -1.68; Ti 1.64 0.11 -1.68; Ti 0.00 -2.27 -1.29; Ti 0.00 2.32 -1.25; Ti 0.00 0.92 -3.68; Ti 2.91 -2.50 -1.53; Ti -2.91 -2.50 -1.53"}, "saddle of the hop": {"energy_over_the_lowest_site_eV": 0.244, "place": "an hcp hollow (above an atom of the second layer)", "nearest_neighbours_A": "2 Ti at 2.38, 1 Ti at 2.40", "height_over_the_clean_slab's_outermost_atom_A": 1.8, "most_displaced_atom_of_the_slab": "Ti, by 0.14 Å", "adatom's_Hirshfeld_moment_muB_along_the_top_layer's": 0.01, "change_in_the_work_function_eV": 0.09, "adatom's_rough_share_of_the_motion_along_the_path": 0.48, "atoms_around_the_adatom_A": "S 0.00 0.00 0.00; Ti 1.47 -0.76 -1.72; Ti -1.49 -0.75 -1.70; Ti -0.02 1.74 -1.66; Ti -0.01 -3.30 -1.83; Ti 2.91 1.75 -1.85; Ti -2.92 1.75 -1.85; Ti -0.01 0.08 -3.90"}}, "in_the_other_searches": {"RPBE": {"lowest site": {"place": "an fcc hollow (above no atom of the second layer)", "nearest_neighbours_A": "3 Ti at 2.42", "size_of_the_adatom's_moment_muB": 0.05}, "saddle of the easiest hop": {"place": "an hcp hollow (above an atom of the second layer)", "nearest_neighbours_A": "1 Ti at 2.43, 2 Ti at 2.44", "size_of_the_adatom's_moment_muB": 0.05}}}, "clean_surface": {"work_function_eV": {"PBEsol": 4.47, "r²SCAN+rVV10": 4.04, "RPBE": 4.0}, "top_layer's_d_band_centre_from_the_Fermi_level_eV": {"PBEsol": {"Ti": 1.05}}, "largest_Hirshfeld_moment_of_an_atom_muB": {"PBEsol": 0.77, "r²SCAN+rVV10": 1.68, "RPBE": 1.19}}, "free_atom": {"moment_muB": {"PBEsol": 2.0, "r²SCAN+rVV10": 2.0, "RPBE": 2.0}}, "notes_on_the_results": {"doubts": ["For the lowest site, saddle of the hop and clean slab, the program warned in PBEsol that it couldn't confirm the electronic state as the lowest."]}, "run_times": ["r²SCAN+rVV10 relaxation of a bulk metal in the DFT code (2 atoms): 12 s on 8 vCPUs (AMD EPYC).", "r²SCAN+rVV10 relaxation of a clean slab (64 atoms): 1,138 s on 16 vCPUs (AMD EPYC).", "PBEsol relaxation of a bulk metal in the DFT code (2 atoms): 9 s on 8 vCPUs (AMD EPYC).", "PBEsol relaxation of a clean slab, 2 runs (64 atoms): 132 to 874 s each on 16 vCPUs (AMD EPYC).", "search for sites and paths on the learned potential PET-MAD-S v1.6.0 (65 atoms): 87 s on 8 vCPUs (Intel Xeon).", "PBEsol single points that steer the search in the DFT code, 2 runs (65 atoms): 164 to 320 s each on 16 vCPUs (AMD EPYC 9755, Intel Xeon).", "search for sites and paths on the learned potential PET-MAD-S v1.6.0, corrected to the DFT points so far, 5 runs (65 atoms): 110 to 174 s each on 8 vCPUs (AMD EPYC).", "PBEsol points that settle a minimum, and its search for lower states, in the DFT code, 2 runs (65 atoms): 1,568 to 2,704 s each on 16 vCPUs (AMD EPYC, Intel Xeon).", "PBEsol points that settle a saddle, and its search for lower states, in the DFT code, 2 runs (65 atoms): 1,517 to 1,656 s each on 16 vCPUs (AMD EPYC).", "PBEsol single point of a clean slab, with the search for lower states, in the DFT code (64 atoms): 888 s on 16 vCPUs (AMD EPYC).", "PBEsol states of a free atom in the DFT code (1 atoms): 37 s on 8 vCPUs (AMD EPYC).", "r²SCAN+rVV10 single point of a clean slab, with the search for lower states, in the DFT code (64 atoms): 332 s on 16 vCPUs (AMD EPYC).", "r²SCAN+rVV10 states of a free atom in the DFT code (1 atoms): 236 s on 8 vCPUs (AMD EPYC).", "r²SCAN+rVV10 points that settle a minimum, and its search for lower states, in the DFT code, 2 runs (65 atoms): 1,358 to 1,543 s each on 16 vCPUs (Intel Xeon).", "r²SCAN+rVV10 points that settle a saddle, and its search for lower states, in the DFT code, 2 runs (65 atoms): 1,025 to 1,214 s each on 16 vCPUs (Intel Xeon).", "RPBE relaxation of a bulk metal in the DFT code (2 atoms): 9 s on 8 vCPUs (AMD EPYC).", "RPBE relaxation of a clean slab, 2 runs (64 atoms): 93 to 278 s each on 16 vCPUs (AMD EPYC).", "RPBE single point of a clean slab, with the search for lower states, in the DFT code (64 atoms): 273 s on 16 vCPUs (AMD EPYC).", "RPBE states of a free atom in the DFT code (1 atoms): 31 s on 8 vCPUs (AMD EPYC).", "RPBE points that settle a minimum, and its search for lower states, in the DFT code, 2 runs (65 atoms): 599 to 1,140 s each on 16 vCPUs (Intel Xeon).", "RPBE points that settle a saddle, and its search for lower states, in the DFT code, 2 runs (65 atoms): 560 to 779 s each on 16 vCPUs (AMD EPYC).", "RPBE single points that steer the search in the DFT code (65 atoms): 335 s on 16 vCPUs (Intel Xeon)."]}